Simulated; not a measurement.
{"formula": "NiPdTe", "space_group": "Pnma", "property": "Bader charges", "method": {"name": "r²SCAN, with Bader's analysis of the density", "program": "our DFT code", "known_error": "In our tests on over 100 crystals, our DFT code's and VASP's mean charges of an element differed by 0.01 e in the median, and by about 0.3 e at most, in perchlorates, where our DFT code's match a calculation with all the electrons."}, "notes": ["A Bader charge is not an oxidation state: in a salt it's usually smaller, and in an alloy it also counts how the atoms share the space.", "Our own script averages the atoms' charges, and gives any maximum of the density on a bond between two like atoms of a non-metal or metalloid to those atoms.", "Electrons between the atoms, as in an electride, count as an atom's unless the density has a maximum there.", "The values leave out spin–orbit coupling."], "structure": {"cell": {"a": 8.371, "b": 3.802, "c": 6.269}, "sites": [["Ni", "4c", 0.1058, 0.25, 0.011], ["Pd", "4c", 0.4145, 0.25, 0.8464], ["Te", "4c", 0.3441, 0.25, 0.2619]], "relaxed_in": "r²SCAN", "starting_structure": "a calculated one from the Materials Project"}, "values": {"mean_charges_e": {"Ni": 0.07, "Pd": -0.16, "Te": 0.09}, "mean_basin_volumes_Å3": {"Ni": 11.4, "Pd": 17.5, "Te": 21.0}}, "ground_state": {"method": "r²SCAN", "program": "our DFT code", "energy_above_hull_meV_per_atom": 28, "magnetic_order": "none"}, "run_times": {"this_property": ["Our DFT code, r²SCAN single point with Bader charges (12 atoms, 440 k-points): 51 s on 4 vCPUs (AMD EPYC)."]}}